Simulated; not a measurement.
{"formula": "BiZn2VO6", "space_group": "P-1", "property": "doping limits", "method": {"name": "r²SCAN supercells of the charged native defects, at one k-point, corrected for their size, and set against HSE06's band edges", "program": "VASP 6.6.1, with our DFT code for the band edges and the permittivity, and pydefect 0.10.1 for the correction", "known_error": "Where two crystals' limits differed by 0.75 eV or more, the one with the lower value had reached the higher measured carrier density in 26 of 26 p-type pairs, mostly against three oxides, and 36 of 47 n-type ones, and in wide gaps the limits can be too hopeful by 0.7 eV or more."}, "notes": ["The limits are from vacancies of Bi, Zn, V and O; the vacancy of a whole VO₄ ion; interstitial Bi, Zn, V and O; the antisites O on Zn, O on V, O on Bi, Zn on O, V on O, V on Zn, V on Bi, Bi on O, Bi on Zn, Zn on V, Zn on Bi and Bi on V. Of the sites of O, only three were calculated. Net charges are in brackets, with any spin. With its electrons paired, each is taken at its usual charges, or, if it has none, at growing charges of both signs, up to one that is too great for it, and beyond 4 only as far as its ions' full charges lead. Unpaired electrons are tried where one of those states has a level for them. A listed state needn't be the defect's stable one anywhere in the gap, and at a high charge may include carriers that the host traps beside it. No molecular ion was calculated as an interstitial. The supercell has 80 atoms, and its images lie 10.5 Å apart. There, at one mean-value k-point, away from Γ, VASP relaxed 205 defect structures with PBEsol, and then, with r²SCAN, each defect's best at each charge that it held. A relaxation stops, often at its first step in the second functional, once it is predicted to gain under 4 meV more in the first or 8 meV in the second, and that gain is counted. One that runs out of steps may have up to 50 meV left. The size correction (after Kumagai and Oba) uses a static permittivity of 12.7 to 18.4 by axis.", "A limit is the Fermi level at which the first of these native defects costs nothing, and says nothing of whether a dopant dissolves or is shallow."], "caution": "Some of these results are doubtful; see the notes after them.", "values": {"host_band_gap_eV": 4.05, "p_type_limit_above_valence_band_eV": 1.26, "n_type_limit_below_conduction_band_eV": 0.52, "growth_for_these_limits": "the best for each doping", "are_only_lower_bounds": true}, "structure": {"cell": {"a": 5.725, "b": 6.863, "c": 6.897, "alpha": 80.32, "beta": 79.11, "gamma": 80.56}, "sites": [["Bi", "2i", 0.2157, 0.2963, 0.2147], ["Zn", "2i", 0.2762, 0.9082, 0.5885], ["Zn", "2i", 0.2792, 0.3876, 0.6719], ["V", "2i", 0.2284, 0.8052, 0.1148], ["O", "2i", 0.009, 0.3131, 0.8941], ["O", "2i", 0.135, 0.6605, 0.6209], ["O", "2i", 0.1393, 0.9848, 0.279], ["O", "2i", 0.3373, 0.9058, 0.8823], ["O", "2i", 0.3581, 0.1904, 0.494], ["O", "2i", 0.4448, 0.6222, 0.1944]], "relaxed_in": "r²SCAN", "starting_structure": "a calculated one from the Materials Project"}, "ground_state": {"method": "r²SCAN", "program": "our DFT code", "energy_above_hull_meV_per_atom": 3, "magnetic_order": "none"}, "notes_on_the_results": {"notes": ["Aligned by the mean electrostatic potential, HSE06's valence-band top lies 0.59 eV below r²SCAN's, and its conduction-band bottom 0.47 eV above r²SCAN's, whose gap is 2.99 eV with the supercell's settings. These values leave out spin–orbit coupling, which narrows the ground state's gap by 0.03 eV. HSE06 can make a gap this wide too narrow, and both limits too hopeful. In our tests the limits were up to 0.7 eV too hopeful in main-group oxides and nitrides, and the gaps fell shortest in salts, while those of titanates and a tantalate were about right. The chemical potentials are bounded by the crystal's competing phases, calculated in our DFT code with r²SCAN at 0 K, and by O₂ at 1000 K and 1 bar, with free energies from CODATA and the NIST-JANAF tables. Any lower form of its own formula is ignored. These energies put the crystal 3 meV per atom above its competing phases of other formulas, which is within the functional's error, so it is taken as level with them, which narrows the chemical potentials' range or fixes them.", "p-type limit: 1.26 eV, counted from the valence-band top into the gap. With the Fermi level there, V on Zn (3+) and Bi on Zn (+) cost nothing. This is with chemical potentials, counted from the elements at 0 K, of −1.83 eV for Bi, −2.17 eV for Zn, −6.47 eV for V and −1.10 eV for O, in equilibrium with O₂ gas at 1000 K and 1 bar, solid ZnO from the Materials Project and solid BiVO₄ from the Materials Project.", "In that growth, with the Fermi level at the valence-band top, the formation energies, in the order in which the donors would pin it, are −3.79 eV for V on Zn (3+), −1.26 eV for Bi on Zn (+), −2.41 eV for the O vacancy (2+), −2.16 eV for Bi on Zn (2+, spin 1/2), −2.01 eV for V on Zn (2+, spin 1/2), −2.96 eV for Bi on Zn (3+), −3.84 eV for Zn on O (4+), −2.51 eV for the VO₄ vacancy (3+), −3.86 eV for Bi on O (5+), −1.22 eV for interstitial Zn (2+), −3.87 eV for V on O (7+), −3.10 eV for V on O (6+, spin 1/2), −1.91 eV for Bi on O (4+, spin 1/2), −1.31 eV for interstitial Bi (3+), −2.00 eV for interstitial V (5+), −0.66 eV for V on Bi (2+), −1.23 eV for interstitial V (4+, spin 1/2), 0.00 eV for V on O (5+, spin 1), 0.01 eV for Zn on O (3+, spin 1/2), 0.55 eV for Bi on O (3+), 1.15 eV for V on O (4+, spin 1/2), 0.29 eV for the O vacancy (+, spin 1/2), 1.18 eV for Zn on O (2+), 0.75 eV for V on Bi (+, spin 1/2), 3.03 eV for V on O (3+, spin 1), 2.67 eV for Bi on O (2+, spin 1/2), 3.04 eV for O on Zn (2+), 5.74 eV for O on V (3+), 5.54 eV for V on O (2+, spin 3/2), 3.27 eV for O on Zn (+, spin 1/2), 6.78 eV for O on V (2+, spin 1/2), 5.09 eV for Bi on O (+), 7.52 eV for O on V (+) and 8.36 eV for V on O (+). For a lower form of V on O (5+, spin 1) there is only a rough estimate from PBEsol, by which it would pin the Fermi level later. V on Zn (3+) has 4 O at 1.68 to 1.77 Å, where Zn had 4 O at 1.92 to 2.03 Å.", "n-type limit: 0.52 eV, counted from the conduction-band bottom into the gap. With the Fermi level there, Zn on V (3−) costs nothing. This is with chemical potentials, counted from the elements at 0 K, of 0.00 eV for Bi, −0.90 eV for Zn, −3.21 eV for V and −2.37 eV for O, in equilibrium with elemental Bi, solid ZnO from the Materials Project, solid BiVO₄ from the Materials Project and solid ZnV₂O₄ from the Materials Project.", "In that growth, with the Fermi level at the conduction-band bottom, the formation energies, in the order in which the acceptors would pin it, are −1.56 eV for Zn on V (3−), −0.75 eV for the Zn vacancy (2−), −0.75 eV for the Bi vacancy (3−), −0.67 eV for interstitial O (3−, spin 1/2), −0.20 eV for interstitial O (2−), 0.04 eV for Zn on Bi (−), 0.25 eV for the V vacancy (6−, spin 1/2), 0.33 eV for the V vacancy (5−), 0.45 eV for Bi on V (2−), 0.83 eV for Zn on V (2−, spin 1/2), 2.04 eV for the V vacancy (4−, spin 1/2), 3.42 eV for O on V (5−), 2.42 eV for O on Bi (3−), 1.69 eV for the Bi vacancy (2−, spin 1/2), 4.36 eV for O on V (4−, spin 1/2), 2.42 eV for O on Zn (2−), 3.09 eV for Bi on O (2−, spin 1/2), 5.61 eV for O on V (3−), 4.14 eV for O on Bi (2−, spin 1/2), 2.16 eV for interstitial O (−, spin 1/2), 2.20 eV for Bi on V (−, spin 1/2), 2.77 eV for the Zn vacancy (−, spin 1/2), 5.99 eV for V on O (2−, spin 3/2), 7.22 eV for O on V (2−, spin 1/2), 3.75 eV for Bi on O (−), 4.31 eV for O on Zn (−, spin 1/2), 5.82 eV for O on Bi (−), 6.54 eV for V on O (−, spin 1) and 9.83 eV for O on V (−, spin 1). Zn on V (3−) has 4 O at 1.91 to 1.97 Å, where V had 4 O at 1.68 to 1.76 Å.", "Interstitial Bi (5+), interstitial Bi (4+), O on Zn (4+), O on Zn (3+), O on Bi (+), O on Bi (3+) and O on Bi (2+) are left out, since each doesn't hold that charge here, and takes electrons from the valence band or from distant atoms. O on Zn (4−), O on Zn (3−), O on V (7−), O on V (6−), O on Bi (5−), O on Bi (4−), Zn on O (2−), Zn on O (−), V on O (3−) and Bi on O (3−) are left out, since each doesn't hold that charge here, and gives electrons to the conduction band or to distant atoms. Whether a defect holds a charge was tested only in PBEsol or r²SCAN, so a state that is left out might be held with the Fermi level between r²SCAN's band edge and HSE06's. One of the runs for V on O (6+, spin 1/2) gave no usable energy, so a cheaper form may have been missed. A hole or an electron in a wide orbital that is made of a band's own states is taken to move with that band's edge from r²SCAN to HSE06. The formation energies above include that change, which is 0.59 eV for O on V (2+, spin 1/2) and 0.59 eV for the Zn vacancy (−, spin 1/2).", "A self-trapped electron in the perfect crystal, which isn't counted here, costs nothing with the Fermi level 0.60 eV below the conduction-band bottom, so by this method it pins the Fermi level there first.", "The remaining notes are on the crystal's structure and ground state.", "Without spin–orbit coupling, a wide gap in r²SCAN of an oxide of Bi is typically within about 10% of the measured edge of absorption."]}, "run_times": {"this_property": ["Our DFT code, r²SCAN single point (20 atoms, 36 k-points): 10 s on 4 vCPUs (Intel Xeon Platinum 8488C).", "Our DFT code, HSE06 single point with band energies (20 atoms, 30 k-points, bands at 5 k-points): 3.4 min on 16 vCPUs (Intel Xeon).", "Our DFT code, r²SCAN single point with band energies (20 atoms, 80 k-points, bands at 4 k-points): 7 s on 16 vCPUs (Intel Xeon).", "Our DFT code, r²SCAN DFPT Γ-point phonons, permittivity and Born charges with their ground state (20 atoms, 36 k-points, further k-points of its own for the field's response): 37 s on 16 vCPUs (AMD EPYC).", "pydefect, finite-size charge corrections, 277 runs: 1 to 4 s each on 4 vCPUs, summing to 11 min.", "Its runs, timed or not, include those on the perfect crystal, and any on an element, but not those behind its hull of competing phases."]}}